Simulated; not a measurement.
{"material": "amorphous Ti₈₅Bi₈Si₇ oxide", "nominal_atomic_percent": {"Bi": 2.7, "O": 66.22, "Si": 2.36, "Ti": 28.72}, "how_its_cells_were_made": "The learned potential PET-MAD-S 1.6 cooled 6 melts of about 100 atoms (starting temperature 3000 to 3200 K) at 66 to 69 K/ps, with its pressure corrected to DFT's, to 45% of their starting temperature, and then to 300 K in a few ps. VASP, in r²SCAN+rVV10 without spin, then relaxed each glass's atoms and volume at 0 K. Springs kept the hot anions from pairing. So fast a quench leaves more disorder than a real glass has, and the composition may really crystallise or unmix.", "cell": "Number 5 of 6. One cell's values scatter about the glass's.", "atoms_in_the_cell": {"Bi": 4, "O": 66, "Si": 2, "Ti": 28}, "structure": {"method": "A learned potential's quench, last relaxed in r²SCAN+rVV10 by our DFT code.", "cubic_cell_side_angstrom": 10.667, "positions_angstrom": {"Bi": [[2.42, 6.92, 3.34], [7.85, 7.98, 2.63], [0.57, 9.76, 1.59], [8.91, 1.39, 8.09]], "O": [[4.21, 7.38, 7.58], [5.03, 9.66, 8.75], [2.38, 9.68, 8.39], [6.68, 5.26, 3.64], [7.0, 3.61, 5.61], [10.19, 3.42, 8.5], [0.97, 3.11, 4.85], [3.25, 5.18, 8.47], [1.91, 3.11, 8.55], [3.89, 8.69, 3.03], [8.31, 10.22, 6.84], [0.59, 9.17, 6.43], [9.67, 9.02, 2.9], [7.44, 10.57, 9.42], [0.92, 5.23, 2.34], [0.46, 1.18, 7.5], [8.23, 8.51, 0.63], [9.5, 2.71, 5.97], [0.46, 3.04, 1.06], [9.15, 7.77, 5.23], [1.14, 4.97, 10.33], [1.58, 1.04, 9.96], [8.96, 6.11, 2.08], [9.93, 0.14, 4.89], [10.48, 1.04, 2.46], [4.18, 6.27, 4.63], [4.94, 0.93, 0.1], [8.83, 5.14, 6.87], [1.93, 7.34, 8.97], [3.12, 0.31, 2.21], [8.52, 3.75, 0.74], [5.87, 5.98, 6.48], [4.0, 1.57, 8.43], [4.94, 3.71, 7.55], [4.36, 3.41, 5.0], [9.75, 1.53, 10.24], [7.79, 7.76, 8.44], [0.86, 6.97, 4.87], [9.2, 4.99, 4.53], [3.44, 5.48, 1.46], [3.3, 8.88, 5.43], [2.64, 2.21, 6.48], [5.99, 0.99, 7.01], [6.8, 2.38, 9.38], [3.1, 2.98, 0.19], [5.07, 4.4, 9.99], [1.65, 0.85, 4.31], [0.71, 7.56, 1.1], [5.93, 9.83, 1.98], [8.88, 2.92, 3.12], [4.09, 0.87, 4.88], [9.49, 6.15, 10.03], [5.39, 2.11, 2.44], [7.91, 0.96, 1.42], [10.47, 6.88, 7.67], [6.1, 8.72, 5.55], [2.79, 2.98, 2.71], [3.78, 8.84, 0.36], [1.04, 4.9, 6.83], [10.15, 9.36, 9.21], [7.1, 5.2, 8.89], [1.4, 9.14, 3.51], [7.19, 0.43, 4.26], [4.97, 6.87, 9.77], [5.58, 7.36, 1.62], [6.48, 4.8, 1.25]], "Si": [[4.74, 8.77, 1.66], [8.54, 4.03, 5.71]], "Ti": [[9.32, 2.09, 1.35], [1.43, 5.64, 8.58], [5.6, 4.83, 5.03], [8.68, 6.21, 8.47], [8.36, 9.03, 9.62], [0.77, 3.11, 6.84], [10.4, 1.66, 4.2], [3.06, 10.18, 4.09], [0.71, 8.6, 8.1], [10.49, 9.01, 4.75], [3.72, 3.39, 9.07], [3.9, 1.7, 1.45], [7.01, 3.93, 10.22], [10.1, 6.3, 5.7], [5.14, 5.73, 8.22], [6.59, 0.76, 2.6], [2.05, 4.11, 1.46], [2.68, 2.37, 4.52], [6.86, 10.36, 5.92], [5.03, 5.84, 0.72], [2.11, 0.85, 8.31], [8.06, 4.57, 2.59], [10.56, 6.06, 0.92], [0.56, 2.71, 9.92], [3.81, 8.47, 9.18], [4.64, 7.7, 5.81], [5.73, 0.68, 9.2], [4.61, 2.19, 6.53]]}}, "density": {"method": "The volume that VASP's r²SCAN+rVV10 gave after the learned potential's quench.", "known_error": "It was 4% from the measured density (root mean square) in 45 oxide glasses and dense films.", "g_per_cm3": 4.5}, "thermal_conductivity": {"method": "Calculated by the harmonic theory of Allen and Feldman, in r²SCAN+rVV10 without spin, by our plane-wave PAW DFT code. That relaxed the cell's atoms again at its volume, to 0.003 eV/Å, and found its force constants by perturbation theory, at 500 eV and Γ. They were interpolated to 4×4×4 wavevectors, with the long-ranged forces of the Born charges. A mode's diffusivity sums its couplings to the others by the heat flux, and we gave that sum's delta function a Gaussian's standard deviation of 1.2 meV, which is four spacings of the lower half of the modes. The modes have Bose–Einstein statistics, and the structure is frozen at every temperature. Anharmonicity, the long free paths of sound waves, any electrons' heat and a film's interfaces are left out.", "known_error": "It usually reads low, and it failed its check on films. For about 55 bulk oxide glasses at room temperature, it gave a median 0.8 of the measured value, and 0.65 to 1.1 for eight in ten. About a quarter of those were measured as diffusivities, which we multiplied by our own heat capacities. For 19 oxide and nitride films the median was 0.8 too, but that range was 0.5 to 1.6, and it predicted the changes between one laboratory's films no better than assuming none. In–Zn and In–Ga–Zn oxides read 0.45 to 0.75, and no oxide of Hf or Zr could be checked. Other temperatures are nearly unchecked, and the cold values can be much lower still, as Si₃N₄'s was at 100 K.", "cautions": ["Some of these results are doubtful; see the notes after them."], "at_300_k_w_per_m_k": 1.01, "along_x_y_and_z_at_300_k_w_per_m_k": [0.967, 1.06, 1.0], "by_temperature_w_per_m_k": {"100 K": 0.462, "150 K": 0.669, "200 K": 0.821, "250 K": 0.93, "300 K": 1.01, "400 K": 1.11, "500 K": 1.17, "600 K": 1.21}, "notes_on_the_results": {"cautions": ["In this cell, some interpolated modes away from Γ are imaginary, and are left out."]}}, "dielectric_response": {"method": "Perturbation theory in r²SCAN+rVV10 by our DFT code, on a shifted 2×2×2 mesh, with the ions' part from the harmonic modes at Γ. One soft mode can dominate that part in a cell.", "known_error": "These weren't themselves checked against measurements. In 356 oxide cells both constants were a median 2% above those of a method in VASP, whose static constant erred by about 25% against measured oxides. That one was 1.6 to 1.8 times too high for five of nine films with much La or Zr, and only 0.4 to 0.6 of the four highest measured constants, those of Nb₂O₅, SrTa₂O₆, LaLuO₃ and a bismuth borate.", "electronic_dielectric_constant": 5.23, "static_dielectric_constant": 32.9, "mean_born_charges_e": {"Bi": 4.74, "O": -2.57, "Si": 3.94, "Ti": 5.09}}, "run_times": ["r²SCAN+rVV10 relaxation, perturbation theory with a field and Allen–Feldman sums in our DFT code (100 atoms): 641 s on 16 vCPUs (AMD EPYC)."]}